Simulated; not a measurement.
{"formula": "La4Ge2C", "space_group": "Cmce", "property": "optical response and colour of a metal", "method": {"name": "r²SCAN", "program": "dft", "known_error": "In our tests on 21 metals, its reflectance near 633 nm missed the measured one by 4 percentage points in the median, but by 19 to 28 in copper, TiN and AuAl₂, and in an earlier test by 38 in VN."}, "notes": ["The spectrum is that of independent particles, without local fields or spin–orbit coupling. The free electrons' damping isn't calculated, but taken as 0.1 eV. The transitions between bands are smeared by 0.1 eV, and their lifetimes, which would smooth peaks and dips, are left out.", "A reflectance is a flat surface's at normal incidence, and the colour is that of its mirror reflection in daylight. They and ε are means over polarisations. The film is free-standing and has that mean ε, and the sunlight is AM1.5G. The sphere is far smaller than the wavelength, and a value for a range is a mean over photon energy. The dip is the lowest clear local minimum from 390 to 750 nm, and its place is only rough.", "r²SCAN misplaces the f levels of La, so the transitions from or to them are unreliable."], "caution": "Some of these results are doubtful; see the notes after them.", "structure": {"cell": {"a": 6.975, "b": 15.509, "c": 7.497}, "sites": [["La", "8e", 0.25, 0.0241, 0.25], ["La", "8f", 0, 0.1718, 0.9295], ["Ge", "8f", 0, 0.135, 0.5351], ["C", "4a", 0, 0, 0]], "relaxed_in": "r²SCAN", "starting_structure": "a calculated one from the Alexandria database"}, "values": {"unscreened_plasma_energy_of_free_electrons_eV": null, "polarisation_of_plasmon_and_onset": "none, as they are those of the mean ε", "lowest_plasmon_eV": null, "interband_onset_eV": null, "reflectance_percent": {"450 nm": 44, "550 nm": 42, "633 nm": 42, "650 nm": 42}, "permittivity_at_633_nm": {"ε1": 7.2, "ε2": 14}, "dip_in_reflectance": {"wavelength_nm": 700, "reflectance_percent": 41}, "interband_ε2": {"0.5 eV": 18, "0.75 eV": 18, "1 eV": 21, "1.25 eV": 19, "1.5 eV": 16, "2 eV": 14, "3 eV": 13, "5 eV": 8.0}, "colour_CIELAB": {"L*": 71, "a*": 1, "b*": -2, "C*": 2}, "sunlight_absorbed_by_an_opaque_piece_percent": 55, "daylight_through_a_10_nm_film_percent": 32, "width_of_hyperbolic_range_eV": 0.0, "absorption_of_a_small_sphere_in_water_um2_per_um3": {"400 to 700 nm": 14, "700 to 1350 nm": 5.5}, "mean_interband_ε2_from_800_to_2500_nm": 19}, "ground_state": {"method": "r²SCAN", "program": "dft", "energy_above_hull_meV_per_atom": 91, "magnetic_order": "none"}, "notes_on_the_results": {"notes": ["In this method it is a semimetal, whose few free carriers depend on how the Fermi level is smeared. Their plasma energy comes out about 0.7 eV (0.8 along a, 0.4 along b and 0.9 along c), which is too rough to count as a value, and the plasmon gets none either.", "Up to 8 eV, the mean ε₂ of the transitions between bands has a local peak of 21 at 1.0 eV. It is already over 1 at 0.3 eV, the lowest energy that is looked at, so no onset is given.", "At 633 nm, by axis, ε is 7.2 + 11i along a, 7.7 + 11i along b and 6.7 + 20i along c. Depending on the polarisation, it reflects 39% along a, 37% along b and 50% along c, a contrast of 12 points by the unrounded values.", "The absorption of a small sphere of it in water has no strong, clear peak between 0.5 and 5 eV, but rises to 56 μm² per μm³ by 5 eV. The sphere's plasmon needs ε₁ near −3.5 and a small ε₂.", "From 2.86 eV to 4.62 eV, ε₁ is negative for one polarisation and positive for another, and that is the widest of several such stretches. But to count as hyperbolic it has to be larger in size than ε₂ in both, and no such range is 0.05 eV wide. Within that stretch it comes nearest at 3.51 eV, where ε is 0.74 + 11i along a, 1.6 + 11i along b and −1.5 + 9.7i along c.", "The remaining notes are on the crystal's structure and ground state.", "The ground state's bands, in r²SCAN, touch or overlap only slightly, and that functional can close a real gap."]}, "run_times": {"this_property": ["r²SCAN single point with independent-particle optics (14 atoms, 160 k-points, 80-point k-mesh for the optics, 283 bands, k·p interpolation between the k-points): 7.6 min on 4 vCPUs (Intel Xeon)."]}}